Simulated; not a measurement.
{"formula": "Mg2AsPO7", "space_group": "Cm", "property": "electronic permittivity and Born charges", "method": {"name": "HSE06 perturbation theory, with the ions held, on the structure from r²SCAN", "program": "dft", "known_error": "In our tests of HSE06 on 19 crystals without moments, the electronic permittivity was typically 2% from the measured one, and at worst 35% too low."}, "notes": ["The indices and the reflectance, at normal incidence, hold well below the gap and above the vibrations, and the polarisability is by Clausius and Mossotti's relation. A single permittivity is a mean over directions, and the single index and the reflectance follow from the mean electronic permittivity. The principal indices are listed lowest first, and the birefringence is their spread.", "Tensors have x along a and y in the plane of a and b, and a Born tensor is that of the atom at its site's listed position, with a row for each direction of the field. An element's sites are numbered in the structure's order.", "The structure's stability wasn't tested in HSE06.", "The remaining notes are on the crystal's structure and ground state.", "The gap in r²SCAN is typically 20 to 30% too narrow, by our tests."], "structure": {"cell": {"a": 6.47, "b": 8.403, "c": 4.658, "beta": 103.44}, "sites": [["Mg", "4b", 0, 0.1895, 0], ["As", "2a", 0.2641, 0, 0.6014], ["P", "2a", 0.7204, 0, 0.4131], ["O", "2a", 0.1172, 0, 0.2572], ["O", "2a", 0.5204, 0, 0.5487], ["O", "2a", 0.8999, 0, 0.6963], ["O", "4b", 0.2201, 0.35, 0.2286], ["O", "4b", 0.2612, 0.1672, 0.7937]], "relaxed_in": "r²SCAN", "starting_structure": "a calculated one from the Open Quantum Materials Database"}, "values": {"electronic_permittivity": 2.74, "refractive_index": 1.65, "principal_refractive_indices": [1.639, 1.647, 1.679], "birefringence": 0.04, "reflectance_below_the_gap": 0.061, "electronic_polarisability_Å3_per_formula_unit": 10.8, "electronic_permittivity_tensor": [[2.82, 0, -0.01], [0, 2.69, 0], [-0.01, 0, 2.71]], "born_charges_e": [{"site": "Mg", "mean": 2.26, "tensor": [[2.18, -0.01, 0.01], [-0.13, 2.27, 0.01], [0.04, -0.09, 2.32]]}, {"site": "As", "mean": 3.83, "tensor": [[4.8, 0, -0.13], [0, 3.31, 0], [-0.21, 0, 3.38]]}, {"site": "P", "mean": 3.78, "tensor": [[4.33, 0, -0.24], [0, 3.5, 0], [-0.12, 0, 3.52]]}, {"site": "O1", "mean": -1.66, "tensor": [[-1.55, 0, -0.32], [0, -1.36, 0], [-0.26, 0, -2.06]]}, {"site": "O2", "mean": -2.01, "tensor": [[-3.82, 0, 0.9], [0, -0.99, 0], [0.77, 0, -1.22]]}, {"site": "O3", "mean": -1.83, "tensor": [[-2.1, 0, -0.62], [0, -1.32, 0], [-0.43, 0, -2.07]]}, {"site": "O4", "mean": -1.7, "tensor": [[-1.46, 0.06, 0.12], [0.03, -2.03, -0.58], [0.05, -0.61, -1.6]]}, {"site": "O5", "mean": -1.62, "tensor": [[-1.54, -0.03, 0.07], [-0.05, -1.81, -0.43], [0.04, -0.42, -1.5]]}]}, "ground_state": {"method": "r²SCAN", "program": "dft", "energy_above_hull_meV_per_atom": 7, "magnetic_order": "none"}, "run_times": {"this_property": ["HSE06 single point (11 atoms, 24 k-points): 10 s on 16 vCPUs (Intel Xeon).", "HSE06 DFPT permittivity and Born charges with their ground state (11 atoms, 24 k-points, further k-points of its own for the field's response): 18 s on 16 vCPUs (AMD EPYC).", "Together these used 7.5 vCPU-minutes."]}}